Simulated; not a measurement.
{"formula": "V2GeC", "space_group": "P6_3/mmc", "property": "the optical frequencies, with the atoms that move in each", "method": {"name": "lattice dynamics at Γ, starting from the crystal as relaxed in r²SCAN", "program": "our DFT code", "run_in": "r²SCAN", "as_run": ["Our DFT code calculated the vibrations at Γ by perturbation theory in r²SCAN, for the relaxed crystal."], "in_general": "The harmonic frequencies at the zone centre of the primitive cell are calculated in the ground state's own method and magnetic order, for a metal or an insulator. They leave out the longitudinal shift, anharmonicity and the rest of the zone, so they can't show that a crystal is stable. Against 15 or more crystals' measurements, r²SCAN's and HSE06's highest frequency was typically 2 or 3% off, more if soft. Our DFT code gives the force constants, or VASP the forces on displaced atoms, from which our own scripts take them. The scripts impose the crystal's symmetry and the acoustic sum rule, and find the modes."}, "notes": ["Our DFT code calculated the vibrations at Γ by perturbation theory in r²SCAN, for the relaxed crystal."], "structure": {"cell": {"a": 3.001, "c": 12.031}, "sites": [["V", "4f", "1/3", "2/3", 0.5888], ["Ge", "2c", "1/3", "2/3", 0.25], ["C", "2a", 0, 0, 0]], "relaxed_in": "r²SCAN", "starting_structure": "a calculated one from the Materials Project"}, "values": {"lowest_optical_vibration_at_Γ_in_cm⁻¹": 120, "highest_vibration_at_Γ_without_the_longitudinal_shift_in_cm⁻¹": 665}, "notes_on_the_results": {"notes": ["Optical vibrations at Γ in cm⁻¹, each with the element that has the largest share of its kinetic energy: 120 (×2, 96% Ge), 124 (×2, 90% V), 164 (×2, 61% Ge), 164 (92% V), 199 (88% Ge), 256 (×2, 100% V), 258 (×2, 96% V), 289 (61% Ge), 309 (100% V), 346 (88% V), 634 (92% C), 635 (90% C), 661 (×2, 90% C), 665 (×2, 90% C).", "Each element's frequency in cm⁻¹, if one of its atoms moved in every primitive cell, all in step, with the other atoms held, as a root mean square over sites and directions: V 259, Ge 167 and C 623. That leaves out the forces between an atom and its own copies, the nearest 3.0 Å away, so an atom that moved alone could be far faster. The root mean square of all the frequencies at Γ, with the three acoustic ones as zero, is 371 cm⁻¹."]}, "run_times": {"this_calculation": ["Our DFT code, r²SCAN DFPT Γ-point phonons with their ground state (8 atoms, 1,024 k-points): 2.5 min on 16 vCPUs (AMD EPYC)."]}}